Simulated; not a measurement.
{"formula": "Ba3Pt2In3", "space_group": "Cmcm", "property": "relaxed structure and formation energy", "method": {"name": "r²SCAN", "program": "our DFT code", "known_error": "On alloys and other crystals with few anions or none in our tests, it missed measured formation enthalpies by 0.05 eV per atom and volumes by 1.5% on average. Its competing phases and elements may have used any of our builds. Put on one zero, their energies agreed within 0.13 meV per atom in nine of ten, but about one magnetic run in fifty ended in another state."}, "notes": ["A learned potential took the relaxation's first steps, and DFT finished it. No distortion of lower symmetry was looked for, except any that an order of spins or orbitals brings, so the crystal may be unstable against one.", "The values with spin–orbit coupling rest on a further run, with no atom moved. All the others leave it out. In our tests on six compounds, our DFT code and VASP differed by 0.01 eV per atom on average in the coupling's effect on the formation energy.", "The hull is built from a list of measured and predicted phases of these elements, in the same method. Most of those were relaxed by a learned potential and then loosely by DFT, which in a few left the potential's cell as it was.", "In our tests the cohesive energies of 22 transition metals missed by 0.4 eV per atom on average, and a compound carries its elements' errors in proportion.", "The states at the Fermi level are averaged over about 0.1 eV.", "A label such as Ba1 counts that element's sites, in the structure's order.", "The formation energy is relative to bcc Ba, fcc Pt and tetragonal In.", "Our list of phases has no other structure of this formula, so none was compared."], "structure": {"cell": {"a": 4.523, "b": 12.441, "c": 17.543}, "sites": [["Ba", "4c", 0, 0.1577, 0.25], ["Ba", "8f", 0, 0.4478, 0.104], ["Pt", "8f", 0, 0.2578, 0.6137], ["In", "4c", 0, 0.8618, 0.25], ["In", "8f", 0, 0.1718, 0.0374]], "relaxed_in": "r²SCAN", "before_relaxation": {"source": "a calculated one from the Alexandria database", "space_group": "Cmcm", "cell": {"a": 4.579, "b": 12.394, "c": 17.688}, "sites": [["Ba", "4c", 0, 0.1561, 0.25], ["Ba", "8f", 0, 0.4466, 0.1048], ["Pt", "8f", 0, 0.2608, 0.6136], ["In", "4c", 0, 0.8605, 0.25], ["In", "8f", 0, 0.1686, 0.0367]]}}, "values": {"formation_energy_eV_per_atom": -0.742, "energy_above_hull_meV_per_atom": 37, "cohesive_energy_eV_per_atom": 3.83, "band_gap_eV": 0.0, "states_at_fermi_level_per_eV_per_atom": 0.66, "unenhanced_sommerfeld_coefficient_mJ_per_K2_per_mol_of_atoms": 1.55, "density_g_per_cm3": 7.72, "volume_Å3_per_atom": 30.85, "magnetic_order": "none", "formation_energy_with_spin_orbit_eV_per_atom": -0.724, "band_gap_with_spin_orbit_eV": 0.0, "states_at_fermi_level_with_spin_orbit_per_eV_per_atom": 0.68, "dimensions_of_bonding": 3, "is_polar": false, "nearest_neighbours_Å": {"Pt–In": 2.77, "Ba–In": 3.4, "Ba–Pt": 3.42}, "neighbours": {"Ba1": "5 In (2 at 3.40, 1 at 3.68 and 2 at 3.73 Å), 4 Pt at 3.45 Å and 8 Ba (4 at 4.30, 2 at 4.43 and 2 at 4.52 Å)", "Ba2": "3 Pt (2 at 3.42 and 1 at 3.67 Å), 7 In at 3.58 to 3.77 Å and 6 Ba at 3.87 to 4.52 Å [1 more Pt at 4.49 Å]", "Pt": "4 In (2 at 2.77, 1 at 2.82 and 1 at 2.86 Å) and 5 Ba (2 at 3.42, 2 at 3.45 and 1 at 3.67 Å)", "In1": "2 Pt at 2.82 Å (116° apart) and 7 Ba (2 at 3.40, 4 at 3.58 and 1 at 3.68 Å)", "In2": "3 Pt (2 at 2.77 and 1 at 2.86 Å), 2 In at 3.26 Å and 6 Ba at 3.63 to 3.77 Å"}, "lowest_mixture_of_other_formulas": [{"formula": "BaIn2", "space_group": "Imma", "share_of_atoms": 0.375, "formation_energy_eV_per_atom": -0.655, "structure_is_from": "the Materials Project"}, {"formula": "BaPtIn", "space_group": "P2_13", "share_of_atoms": 0.375, "formation_energy_eV_per_atom": -0.826, "structure_is_from": "Alexandria"}, {"formula": "BaPt", "space_group": "P6_3/mmc", "share_of_atoms": 0.25, "formation_energy_eV_per_atom": -0.893, "structure_is_from": "the Materials Project"}], "energy_above_that_mixture_meV_per_atom": 37}, "notes_on_the_results": {"notes": ["The relaxed crystal is itself among the listed phases, one from Alexandria.", "No moments survive from a start with parallel spins."]}, "run_times": {"relaxation_and_ground_state": ["The learned potential PET-MAD, first guess at the structure, which DFT may not use (16 atoms): 14 s on 4 vCPUs (AMD EPYC).", "Our DFT code, r²SCAN single point, 2 runs (16 atoms): 25 s (96 k-points, light settings) and 37 s (24 k-points, spin-polarised) on 4 vCPUs (AMD EPYC).", "Our DFT code, r²SCAN single point, 2 runs (16 atoms): 17 s (192 k-points) and 17 s (96 k-points, spin-polarised, light settings) on 16 vCPUs (AMD EPYC).", "Our DFT code, r²SCAN relaxation (16 atoms, 96 k-points, 6 steps): 29 s on 16 vCPUs (AMD EPYC).", "Our DFT code, r²SCAN single point with band energies (16 atoms, 120 k-points, bands at 112 k-points): 38 s on 16 vCPUs (AMD EPYC).", "Our DFT code, r²SCAN single point with density of states (16 atoms, 54 k-points, 432-point k-mesh for the density of states): 23 s on 16 vCPUs (AMD EPYC).", "Our DFT code, r²SCAN+SOC single point with density of states (16 atoms, 54 k-points, 432-point k-mesh for the density of states): 77 s on 16 vCPUs (AMD EPYC).", "Together these used 59 vCPU-minutes."]}}